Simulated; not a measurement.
{"formula": "CoMnGaSe4", "space_group": "P4_122", "property": "Bader charges", "method": {"name": "r²SCAN, with Bader's analysis of the density", "program": "our DFT code", "known_error": "In our tests on over 100 crystals, our DFT code's and VASP's mean charges of an element differed by 0.01 e in the median, and by about 0.3 e at most, in perchlorates, where our DFT code's match a calculation with all the electrons."}, "notes": ["Sites are numbered by element in the order of the structure's list, and are given only where an element's atoms differ by 0.05 e or more.", "A Bader charge is not an oxidation state: in a salt it's usually smaller, and in an alloy it also counts how the atoms share the space.", "Our own script averages the atoms' charges, and gives any maximum of the density on a bond between two like atoms of a non-metal or metalloid to those atoms.", "Electrons between the atoms, as in an electride, count as an atom's unless the density has a maximum there.", "The remaining notes are on the crystal's structure and ground state.", "r²SCAN can give a metal moments that are too large, or that the real one lacks, and can choose the wrong order."], "caution": "The crystal's structure or ground state is in some doubt; see the notes after the results.", "structure": {"cell": {"a": 7.467, "c": 10.321}, "sites": [["Co", "4a", 0, 0.2434, 0], ["Mn", "4b", 0.5, 0.255, 0], ["Ga", "4c", 0.2404, 0.2404, 0.375], ["Se", "8d", 0.0243, 0.2365, 0.7666], ["Se", "8d", 0.2338, 0.4791, 1.0025]], "relaxed_in": "r²SCAN", "starting_structure": "a calculated one from the Open Quantum Materials Database"}, "values": {"mean_charges_e": {"Co": 0.66, "Mn": 1.19, "Ga": 1.02, "Se": -0.72}, "charges_of_unlike_sites_e": {"Se1": -0.64, "Se2": -0.8}, "mean_basin_volumes_Å3": {"Co": 10.7, "Mn": 11.6, "Ga": 15.7, "Se": 26.5}}, "ground_state": {"method": "r²SCAN", "program": "our DFT code", "energy_above_hull_meV_per_atom": 67, "magnetic_order": "ferromagnetic"}, "notes_on_the_results": {"notes": ["The remaining notes are on the crystal's structure and ground state.", "The ground state's bands, in r²SCAN, touch or overlap only slightly, and that functional can close a real gap."]}, "run_times": {"this_property": ["Our DFT code, r²SCAN single point with Bader charges (28 atoms, 150 k-points, spin-polarised): 6.1 min on 16 vCPUs (Intel Xeon)."]}}